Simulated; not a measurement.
{"formula": "PbHfGeO5", "space_group": "C2/c", "property": "band gap", "method": {"name": "HSE06, without phonons or spin–orbit coupling, but for the values that name the coupling", "program": "dft", "known_error": "In our tests on 56 compounds of Tl, Pb or Bi, HSE06 without spin–orbit coupling missed the measured gap by 0.5 eV on average, and was usually too wide."}, "notes": ["HSE06's band edges were sought on its k-mesh, at points where the ground state's bands lie at or near their edges, and where its own levels pointed to a narrower gap. So a place that symmetry doesn't fix is usually taken from those bands, and is only rough.", "The change that spin–orbit coupling makes to the gap is from HSE06 made self-consistent with it.", "In our tests on 16 gaps under 4 eV, HSE06 with the coupling was 0.2 eV narrower than measured on average, and it can be 1 eV narrower in an ionic crystal.", "Coordinates of k are in the reciprocal axes of the conventional cell."], "structure": {"cell": {"a": 7.032, "b": 9.385, "c": 7.572, "beta": 114.18}, "sites": [["Pb", "4e", 0, 0.3213, 0.25], ["Hf", "4a", 0, 0, 0], ["Ge", "4e", 0, 0.6828, 0.25], ["O", "4e", 0, 0.0743, 0.25], ["O", "8f", 0.0988, 0.208, 0.6154], ["O", "8f", 0.193, 0.4279, 0.9126]], "relaxed_in": "r²SCAN", "starting_structure": "a calculated one from the Alexandria database"}, "values": {"band_gap_eV": 4.32, "gap_type": "indirect", "valence_top_at": "Γ", "conduction_bottom_at": "near k = (0.36, 0.19, −0.43)", "least_direct_gap_eV": 4.52, "least_direct_gap_at": "near k = (0.29, 0, −0.33)", "band_gap_with_spin_orbit_eV": 4.04, "least_direct_gap_with_spin_orbit_eV": 4.23}, "ground_state": {"method": "r²SCAN", "program": "dft", "energy_above_hull_meV_per_atom": 12, "band_gap_eV": 3.55, "band_gap_with_spin_orbit_eV": 3.27, "magnetic_order": "none"}, "run_times": {"this_property": ["HSE06 single point with band energies, 2 runs (16 atoms): 17 s (24 k-points, bands at 4 k-points) and 18 s (3×3×3 k-mesh, bands at 3 k-points) on 16 vCPUs (Intel Xeon).", "HSE06+SOC single point with band energies (16 atoms, 3×3×3 k-mesh, bands at 3 k-points): 89 s on 32 vCPUs (Intel Xeon).", "Together these used 57 vCPU-minutes."]}}